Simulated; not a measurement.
{"formula": "Sc2Co3Zn", "space_group": "P6_3/mmc", "property": "Bader charges", "method": {"name": "r²SCAN, with Bader's analysis of the density", "program": "our DFT code", "known_error": "In our tests on over 100 crystals, our DFT code's and VASP's mean charges of an element differed by 0.01 e in the median, and by about 0.3 e at most, in perchlorates, where our DFT code's match a calculation with all the electrons."}, "notes": ["A Bader charge is not an oxidation state: in a salt it's usually smaller, and in an alloy it also counts how the atoms share the space.", "Our own script averages the atoms' charges, and gives any maximum of the density on a bond between two like atoms of a non-metal or metalloid to those atoms.", "Electrons between the atoms, as in an electride, count as an atom's unless the density has a maximum there.", "The remaining notes are on the crystal's structure and ground state.", "r²SCAN can give a metal moments that are too large, or that the real one lacks, and can choose the wrong order."], "structure": {"cell": {"a": 4.903, "c": 8.301}, "sites": [["Sc", "4f", "1/3", "2/3", 0.0708], ["Co", "6h", 0.8289, 0.6578, 0.25], ["Zn", "2a", 0, 0, 0]], "relaxed_in": "r²SCAN", "starting_structure": "a calculated one from the Alexandria database"}, "values": {"mean_charges_e": {"Sc": 1.47, "Co": -0.78, "Zn": -0.61}, "mean_basin_volumes_Å3": {"Sc": 11.1, "Co": 16.1, "Zn": 15.9}}, "ground_state": {"method": "r²SCAN", "program": "our DFT code", "energy_above_hull_meV_per_atom": 0, "magnetic_order": "ferromagnetic"}, "run_times": {"this_property": ["Our DFT code, r²SCAN single point with Bader charges (12 atoms, 600 k-points, spin-polarised): 37 s on 16 vCPUs (AMD EPYC)."]}}